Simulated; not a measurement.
{"formula": "Sm2Zn17", "space_group": "R-3m", "property": "Bader charges", "method": {"name": "r²SCAN, with Bader's analysis of the density", "program": "our DFT code", "known_error": "In our tests on ten compounds of lanthanides with 4f in the core, our DFT code's charge on the lanthanide was 0.03 to 0.08 e higher than VASP's, and no other element's differed by more."}, "notes": ["Sites are numbered by element in the order of the structure's list, and are given only where an element's atoms differ by 0.05 e or more.", "A Bader charge is not an oxidation state: in a salt it's usually smaller, and in an alloy it also counts how the atoms share the space.", "Our own script averages the atoms' charges, and gives any maximum of the density on a bond between two like atoms of a non-metal or metalloid to those atoms.", "Electrons between the atoms, as in an electride, count as an atom's unless the density has a maximum there.", "The remaining notes are on the crystal's structure and ground state.", "Sm is calculated as trivalent, with its 4f electrons held in the core, so their moment and levels are left out. Its PAW file is pslibrary's, regenerated with an added f projector that was set by agreement with VASP."], "structure": {"cell": {"a": 8.898, "c": 13.02}, "sites": [["Sm", "6c", 0, 0, 0.3355], ["Zn", "6c", 0, 0, 0.0986], ["Zn", "9d", 0.5, 0, 0.5], ["Zn", "18f", 0.2935, 0, 0], ["Zn", "18h", 0.1629, 0.8371, 0.4871]], "relaxed_in": "r²SCAN", "starting_structure": "a measured one from the Crystallography Open Database"}, "values": {"mean_charges_e": {"Sm": 1.45, "Zn": -0.17}, "charges_of_unlike_sites_e": {"Zn1": -0.12, "Zn2": -0.13, "Zn3": -0.17, "Zn4": -0.2}, "mean_basin_volumes_Å3": {"Sm": 19.3, "Zn": 15.2}}, "ground_state": {"method": "r²SCAN", "program": "our DFT code", "energy_above_hull_meV_per_atom": 0, "magnetic_order_without_4f_moments": "none"}, "run_times": {"this_property": ["Our DFT code, r²SCAN single point with Bader charges (19 atoms, 400 k-points): 27 s on 16 vCPUs (AMD EPYC)."]}}